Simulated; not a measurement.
{"formula": "Sr5P8", "space_group": "C2/m", "property": "point defect", "of": {"defect": "N on P's site", "site": ["P", "4i", 0.2891, 0, 0.7391]}, "method": {"name": "HSE06 supercell at one k-point, with the atoms held where r²SCAN+rVV10 left them after a search in PBEsol, and corrected for its size", "program": "VASP 6.6.1, with our DFT code for the band gap and the permittivities, and pydefect 0.10.1 for the correction"}, "notes": ["Charges from +2 to −2 were calculated, in a supercell of 52 atoms whose images lie 11.4 Å apart. There, at one mean-value k-point, away from Γ, VASP relaxed 17 defect structures with PBEsol, and then, with r²SCAN+rVV10, the best at each charge that the defect held. A relaxation stops, often at its first step in the second functional, once it is predicted to gain under 4 meV more in the first or 8 meV in the second, and that gain is counted. One that runs out of steps may have up to 50 meV left. The size correction (after Kumagai and Oba) uses a static permittivity of 14 to 23 by axis. Of three sites it is on the one that is lowest at a charge of 0, by 0.12 and 2.90 eV in PBEsol. Its other charges were started only there, and on another site its levels may differ.", "VASP then ran HSE06 on one of the defect's structures and on the perfect cell, with the atoms held. Those are the states that were stable in r²SCAN or might become so, and the hybrid hasn't tested any other charge. The valence-band top is the perfect cell's highest level, moved by r²SCAN's step from its k-point to the true top, and the gap of 1.9 eV is HSE06's by our DFT code.", "An electron that might trap itself beside it wasn't sought. Only the nearest neighbours are listed, so longer bonds may be left out.", "The remaining notes are on the crystal's structure and ground state.", "The gap in r²SCAN+rVV10 is typically 20 to 30% too narrow, by our tests."], "structure": {"cell": {"a": 7.219, "b": 12.406, "c": 7.826, "beta": 108.19}, "sites": [["Sr", "2a", 0, 0, 0], ["Sr", "4g", 0, 0.3234, 0], ["Sr", "4h", 0, 0.1651, 0.5], ["P", "4i", 0.2891, 0, 0.7391], ["P", "4i", 0.4481, 0, 0.3393], ["P", "8j", 0.2245, 0.3527, 0.7352]], "relaxed_in": "r²SCAN+rVV10", "starting_structure": "a calculated one, made by putting other elements into a structure from the Materials Project or the Crystallography Open Database and relaxing it with the learned potential PET-OMat"}, "values": {"host_band_gap_eV": 1.87, "stable_charges": [0], "transition_levels": []}, "ground_state": {"method": "r²SCAN+rVV10", "program": "our DFT code", "energy_above_hull_meV_per_atom": 5, "magnetic_order": "none"}, "notes_on_the_results": {"notes": ["The defect is neutral at every Fermi level, with no level found in the gap. No positive state was found to be stable in the gap. No negative state was found to be stable in the gap.", "Counting from the valence-band top, the study from r²SCAN+rVV10's energies, in the same gap, has no level in the gap.", "At a charge of 0, it has 1 P at 1.62 Å, where P had 1 P at 2.17 Å, and lies 0.4 Å off the site."], "on_the_method": {"known_error": "This sort of defect wasn't checked systematically, but donors' levels deeper than 0.1 eV were 0.3 eV from measured ones on average, and anion vacancies' 0.5 eV."}}, "run_times": {"this_property": ["Our DFT code, r²SCAN single point, 2 runs (13 atoms): 5 s (30 k-points) and 23 s (120 k-points) on 4 vCPUs (AMD EPYC).", "Our DFT code, r²SCAN single point with band energies, 2 runs (13 atoms, 30 k-points): 6 s (bands at 46 k-points) and 10 s (bands at 78 k-points) on 16 vCPUs (AMD EPYC).", "Our DFT code, r²SCAN single point with band energies, 2 runs (13 atoms, 30 k-points): 13 s (bands at 10 k-points) and 14 s (bands at 30 k-points) on 4 vCPUs (AMD EPYC).", "Our DFT code, HSE06 single point with band energies (13 atoms, 48 k-points, bands at 6 k-points): 2.8 min on 16 vCPUs (AMD EPYC).", "Our DFT code, r²SCAN single point with band energies (13 atoms, 63 k-points, bands at 4 k-points): 12 s on 4 vCPUs (Intel Xeon).", "Our DFT code, r²SCAN DFPT Γ-point phonons, permittivity and Born charges with their ground state (13 atoms, 84 k-points, further k-points of its own for the field's response): 74 s on 16 vCPUs (AMD EPYC).", "pydefect, finite-size charge corrections, 24 runs: 2 to 5 s each on 4 vCPUs, summing to 63 s.", "Its runs, timed or not, include those on the perfect crystal, and the semilocal search for the defect's structures."]}}